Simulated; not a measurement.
{"formula": "Ti2VGa", "space_group": "P4_2/mmc", "property": "magnetic ground state among collinear orders", "method": {"name": "r²SCAN", "program": "dft", "known_error": "On metals of V to Ni other than oxides and halides in our tests, it told rightly whether a magnet has a net moment or is an antiferromagnet in 82 of 96, made strong magnets' net moments 14% too large on average, and gave moments to 13 of 22 that have no magnetic order. Its competing phases and elements may have used any of our builds. Put on one zero, their energies agreed within 0.13 meV per atom in nine of ten, but about one magnetic run in fifty ended in another state."}, "notes": ["The moments are spins alone, and a site's is that within a sphere whose radius is about 0.4 of its atom's shortest bond.", "Plain r²SCAN's moments in the antiferromagnetic metals that we tested were about right where the measured ones are large, but 1 to 2 μB too high where those are about 2 μB or less. Plain r²SCAN also gives moments, small or large, to many metals that have no magnetic order."], "caution": "Some of these results are doubtful; see the notes after them.", "values": {"magnetic_order": "antiferromagnetic", "kind_of_order_is_decided_in_this_method": true, "net_moment_μB_per_formula_unit": 0.0, "site_moments_μB": {"V": [1.72, -1.72]}, "list_of_orders": [{"order": "the ground state's order (spins opposed in all of the V–V pairs at 2.50 Å, all at 4.96 Å and none at 5.00 Å)", "energy_meV_per_magnetic_atom": -155}, {"order": "spins opposed in all of the V–V pairs at 2.50 Å, half at 4.96 Å and none at 5.00 Å", "energy_meV_per_magnetic_atom": -114}, {"order": "spins opposed in all of the V–V pairs at 2.50 Å, none at 4.96 Å and none at 5.00 Å", "energy_meV_per_magnetic_atom": -75}, {"order": "spins opposed in half of the V–V pairs at 2.50 Å, half at 4.96 Å and all at 5.00 Å (0.6 μB on only half of the Ti)", "energy_meV_per_magnetic_atom": -67}, {"order": "parallel spins (0.2 μB on Ti and 1.1 μB on V)", "energy_meV_per_magnetic_atom": 0}]}, "structure": {"cell": {"a": 4.977, "c": 5.018}, "sites": [["Ti", "4j", 0.2524, 0, 0], ["V", "2f", 0.5, 0.5, 0.25], ["Ga", "2c", 0, 0.5, 0]], "relaxed_in": "r²SCAN", "starting_structure": "a calculated one from the Open Quantum Materials Database"}, "ground_state": {"method": "r²SCAN", "program": "dft", "energy_above_hull_meV_per_atom": 35}, "notes_on_the_results": {"notes": ["By their coarse meshes of k-points, the list's energies can be several meV off.", "Spins are opposed in all of the V–V pairs at 2.51 Å. The spins form alternating (112) layers, 2.0 Å apart.", "This is the lowest state found from 12 collinear starts. The list's distances and energies, per V, are from rougher runs with fewer k-points, on the structure relaxed from parallel spins. With the two compared states relaxed and with the full k-points, this state lies 155 meV per V below parallel spins. The list leaves out further states, from +3.8 up."]}}